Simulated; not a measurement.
{"formula": "La2YCuTe5", "space_group": "Cmc2_1", "property": "band gap under pressure", "method": {"name": "r²SCAN+rVV10, from cells of slightly less and more volume with the shape and atoms relaxed, at 0 K", "program": "dft", "known_error": "In our tests of r²SCAN on nine mostly stiff crystals without moments, the gap's dE/d ln V was on average 1.0 eV from the measured one and its dE/dP 7 meV per GPa, though a soft crystal's error per GPa can be many times that."}, "notes": ["The slopes leave out spin–orbit coupling, which can change them.", "The remaining notes are on the crystal's structure and ground state.", "r²SCAN+rVV10 puts Cu's and Ag's filled d levels too high, so such a compound's gap is typically 0.6 to 1.1 eV too narrow, and can close."], "caution": "The crystal's structure or ground state is in some doubt; see the notes after the results.", "values": {"gap_slope_with_pressure_meV_per_GPa": -29.7, "gap_slope_with_log_volume_eV": 1.63, "least_direct_gap_slope_with_log_volume_eV": 1.63, "hydrostatic_bulk_modulus_GPa": 54.9}, "structure": {"cell": {"a": 4.364, "b": 19.032, "c": 13.041}, "sites": [["La", "4a", 0, 0.1103, 0], ["La", "4a", 0, 0.1226, 0.3766], ["Y", "4a", 0, 0.1909, 0.6762], ["Cu", "4a", 0, 0.4302, 0.2337], ["Te", "4a", 0, 0.0402, 0.6321], ["Te", "4a", 0, 0.289, 0.015], ["Te", "4a", 0, 0.3107, 0.3398], ["Te", "4a", 0, 0.3543, 0.6855], ["Te", "4a", 0, 0.4999, 0.4051]], "relaxed_in": "r²SCAN+rVV10", "starting_structure": "a calculated one from the Alexandria database"}, "ground_state": {"method": "r²SCAN+rVV10", "program": "dft", "energy_above_hull_meV_per_atom": 11, "band_gap_eV": 0.33, "band_gap_with_spin_orbit_eV": 0.23, "magnetic_order": "none"}, "notes_on_the_results": {"notes": ["With 1% less and more volume (steps of 0.01 in ln V), and the shape and atoms relaxed, the pressure changes by +0.56 and −0.54 GPa, which is a bulk modulus of 54.9 GPa. Each 1% of volume changes a by 0.24%, b by 0.41% and c by 0.35%.", "The r²SCAN+rVV10 gap changes by −16 meV when squeezed and by +16 meV when stretched, so dE/d ln V is 1.63 eV and dE/dP is −29.7 meV per GPa.", "The gap stays direct, so the least direct gap has nearly the same slope.", "The remaining notes are on the crystal's structure and ground state.", "The ground state's band edges weren't searched for again with spin–orbit coupling, so its gap with that may be too wide."]}, "run_times": {"this_property": ["r²SCAN+rVV10 relaxation in a fixed cell, 6 runs (18 atoms, 80 k-points): from 21 s (1 step) to 64 s (5 steps) on 16 vCPUs (AMD EPYC), summing to 4.8 min.", "r²SCAN+rVV10 single point with band energies, 3 runs (18 atoms, 80 k-points, bands at 21 k-points): 20 to 28 s each on 16 vCPUs, summing to 73 s.", "Together these used 96 vCPU-minutes."]}}